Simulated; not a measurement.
{"formula": "BaAu2InGe", "space_group": "P4/nmm", "property": "relaxed structure and formation energy", "method": {"name": "r²SCAN", "program": "our DFT code", "known_error": "On alloys and other crystals with few anions or none in our tests, it missed measured formation enthalpies by 0.05 eV per atom and volumes by 1.5% on average. Its competing phases and elements may have used any of our builds. Put on one zero, their energies agreed within 0.13 meV per atom in nine of ten, but about one magnetic run in fifty ended in another state."}, "notes": ["A learned potential took the relaxation's first steps, and DFT finished it. No distortion of lower symmetry was looked for, except any that an order of spins or orbitals brings, so the crystal may be unstable against one.", "The values with spin–orbit coupling rest on a further run, with no atom moved. All the others leave it out. In our tests on six compounds, our DFT code and VASP differed by 0.01 eV per atom on average in the coupling's effect on the formation energy.", "The hull is built from a list of measured and predicted phases of these elements, in the same method. Most of those were relaxed by a learned potential and then loosely by DFT, which in a few left the potential's cell as it was.", "In our tests the cohesive energies of 22 transition metals missed by 0.4 eV per atom on average, and a compound carries its elements' errors in proportion.", "The states at the Fermi level are averaged over about 0.1 eV.", "A label such as Au1 counts that element's sites, in the structure's order.", "The formation energy is relative to bcc Ba, fcc Au, tetragonal In and diamond Ge.", "Our list of phases has no other structure of this formula, so none was compared."], "values": {"formation_energy_eV_per_atom": -0.604, "energy_above_hull_meV_per_atom": 1, "cohesive_energy_eV_per_atom": 3.64, "band_gap_eV": 0.0, "states_at_fermi_level_per_eV_per_atom": 0.44, "unenhanced_sommerfeld_coefficient_mJ_per_K2_per_mol_of_atoms": 1.04, "density_g_per_cm3": 9.84, "volume_Å3_per_atom": 24.26, "magnetic_order": "none", "formation_energy_with_spin_orbit_eV_per_atom": -0.616, "band_gap_with_spin_orbit_eV": 0.0, "states_at_fermi_level_with_spin_orbit_per_eV_per_atom": 0.43, "dimensions_of_bonding": 3, "is_polar": false, "nearest_neighbours_Å": {"Au–Ge": 2.6, "Au–In": 2.84, "Ba–Au": 3.49}, "neighbours": {"Ba": "8 Au (4 at 3.49 and 4 at 3.57 Å), 4 Ge at 3.54 Å and 4 In at 3.77 Å [1 more Ge at 3.92 Å]", "Au1": "4 Ge at 2.69 Å, 4 Au at 3.31 Å and 4 Ba at 3.49 Å", "Au2": "1 Ge at 2.60 Å, 4 In at 2.84 Å and 4 Ba at 3.57 Å", "In": "4 Au at 2.84 Å, 4 In at 3.31 Å and 4 Ba at 3.77 Å [distorted cuboctahedron]", "Ge": "5 Au (1 at 2.60 and 4 at 2.69 Å) and 4 Ba at 3.54 Å [1 more Ba at 3.92 Å]"}, "lowest_mixture_of_other_formulas": [{"formula": "BaAu3In3", "space_group": "Pmmn", "share_of_atoms": 0.467, "formation_energy_eV_per_atom": -0.584, "structure_is_by_analogy": true}, {"formula": "BaAu3Ge", "space_group": "P4/nmm", "share_of_atoms": 0.263, "formation_energy_eV_per_atom": -0.582, "structure_is_by_analogy": true}, {"formula": "Ba2AuGe3", "space_group": "Fmmm", "share_of_atoms": 0.22, "formation_energy_eV_per_atom": -0.731, "structure_is_from": "OQMD"}, {"formula": "Ba4Au3Ge20", "space_group": "Pm-3n", "share_of_atoms": 0.051, "formation_energy_eV_per_atom": -0.365, "structure_is_from": "the Materials Project"}], "energy_above_that_mixture_meV_per_atom": 1}, "structure": {"origin_choice": 2, "cell": {"a": 4.678, "c": 11.082}, "sites": [["Ba", "2c", 0.25, 0.25, 0.2338], ["Au", "2a", 0.75, 0.25, 0], ["Au", "2c", 0.25, 0.25, 0.6457], ["In", "2b", 0.75, 0.25, 0.5], ["Ge", "2c", 0.25, 0.25, 0.8803]], "relaxed_in": "r²SCAN", "before_relaxation": {"source": "a calculated one from the Open Quantum Materials Database", "space_group": "P4/nmm", "origin_choice": 2, "cell": {"a": 4.731, "c": 11.207}, "sites": [["Ba", "2c", 0.25, 0.25, 0.234], ["Au", "2a", 0.75, 0.25, 0], ["Au", "2c", 0.25, 0.25, 0.6468], ["In", "2b", 0.75, 0.25, 0.5], ["Ge", "2c", 0.25, 0.25, 0.881]]}}, "notes_on_the_results": {"notes": ["The relaxed crystal is itself among the listed phases, one from OQMD.", "No lower state came from starting with parallel spins."]}, "run_times": {"relaxation_and_ground_state": ["The learned potential PET-MAD, first guess at the structure, which DFT may not use (10 atoms): 12 s on 4 vCPUs (AMD EPYC).", "Our DFT code, r²SCAN single point, 5 runs (10 atoms): from 8 s (128 k-points, spin-polarised, light settings) to 23 s (384 k-points) on 4 vCPUs (AMD EPYC), summing to 70 s.", "Our DFT code, r²SCAN relaxation (10 atoms, 192 k-points, 4 steps): 10 s on 16 vCPUs (AMD EPYC).", "Our DFT code, r²SCAN single point with band energies (10 atoms, 196 k-points, bands at 101 k-points): 14 s on 16 vCPUs (AMD EPYC).", "Our DFT code, r²SCAN single point with density of states (10 atoms, 72 k-points, 576-point k-mesh for the density of states): 22 s on 4 vCPUs (AMD EPYC).", "Our DFT code, r²SCAN+SOC single point with density of states (10 atoms, 72 k-points, 576-point k-mesh for the density of states): 26 s on 16 vCPUs (AMD EPYC).", "Together these used 20 vCPU-minutes."]}}